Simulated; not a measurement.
{"formula": "Y2Au5Ga3", "space_group": "Cmc2_1", "property": "electric field gradients and quadrupole couplings", "method": {"name": "r²SCAN", "program": "dft", "known_error": "These runs use's own PAW data, which differ from the ground state's."}, "notes": ["The gradients are for atoms at rest. Vzz is the tensor's principal value of largest size. A coupling is the size of eQVzz/h, for the isotope's tabulated quadrupole moment Q (Stone, IAEA, INDC(NDS)-0833, 2021). A site's number counts its element's sites in the structure's order.", "Spin–orbit coupling is left out, which can move the gradients at and beside Au. In our tests it moved some heavy elements' by next to nothing, and Bi's in Bi₂Se₃ by over half."], "caution": "Some of these results are doubtful; see the notes after them.", "values": {"sites": {"Y1": {"Vzz_1e21_V_per_m2": 3.39, "asymmetry": 0.96}, "Y2": {"Vzz_1e21_V_per_m2": -3.88, "asymmetry": 0.93}, "Au1": {"Vzz_1e21_V_per_m2": 18.0, "asymmetry": 0.37, "Vzz_axis": "towards a neighbouring Ga", "isotope": "197Au", "quadrupole_coupling_size_MHz": 238, "highest_NQR_line_MHz": 122}, "Au2": {"Vzz_1e21_V_per_m2": -14.4, "asymmetry": 0.13, "Vzz_axis": "at 24° to its shortest bond (to Ga)", "isotope": "197Au", "quadrupole_coupling_size_MHz": 190, "highest_NQR_line_MHz": 95.3}, "Au3": {"Vzz_1e21_V_per_m2": -10.6, "asymmetry": 0.35, "Vzz_axis": "at 54° to its shortest bond (to Ga)", "isotope": "197Au", "quadrupole_coupling_size_MHz": 140, "highest_NQR_line_MHz": 71.6}, "Au4": {"Vzz_1e21_V_per_m2": 10.7, "asymmetry": 0.85, "Vzz_axis": "along a", "isotope": "197Au", "quadrupole_coupling_size_MHz": 141, "highest_NQR_line_MHz": 78.6}, "Au5": {"Vzz_1e21_V_per_m2": 14.5, "asymmetry": 0.84, "Vzz_axis": "along c (towards a neighbouring Ga)", "isotope": "197Au", "quadrupole_coupling_size_MHz": 191, "highest_NQR_line_MHz": 106}, "Ga1": {"Vzz_1e21_V_per_m2": 9.12, "asymmetry": 0.5, "isotope": "69Ga", "quadrupole_coupling_size_MHz": 37.7, "highest_NQR_line_MHz": 19.6}, "Ga2": {"Vzz_1e21_V_per_m2": 2.64, "asymmetry": 0.92, "isotope": "69Ga", "quadrupole_coupling_size_MHz": 10.9, "highest_NQR_line_MHz": 6.18}, "Ga3": {"Vzz_1e21_V_per_m2": 3.96, "asymmetry": 0.23, "isotope": "69Ga", "quadrupole_coupling_size_MHz": 16.4, "highest_NQR_line_MHz": 8.26}}}, "structure": {"cell": {"a": 4.447, "b": 24.501, "c": 7.069}, "sites": [["Y", "4a", 0, 0.0184, 0], ["Y", "4a", 0, 0.3248, 0.011], ["Au", "4a", 0, 0.1059, 0.3052], ["Au", "4a", 0, 0.1987, 0.8284], ["Au", "4a", 0, 0.2172, 0.2394], ["Au", "4a", 0, 0.3807, 0.5171], ["Au", "4a", 0, 0.4502, 0.1962], ["Ga", "4a", 0, 0.1031, 0.6829], ["Ga", "4a", 0, 0.2742, 0.5415], ["Ga", "4a", 0, 0.4485, 0.8087]], "relaxed_in": "r²SCAN", "starting_structure": "a calculated one from the Alexandria database"}, "ground_state": {"method": "r²SCAN", "program": "dft", "energy_above_hull_meV_per_atom": 16, "magnetic_order": "none"}, "notes_on_the_results": {"notes": ["By Löwdin's projections in the DFT code, Au1's d orbitals hold 9.59 electrons, and dxy + dx²−y² − (dxz + dyz)/2 − dz² is −0.02, with z along the axis of Vzz; Au2's d orbitals hold 9.62 electrons, and dxy + dx²−y² − (dxz + dyz)/2 − dz² is +0.03, with z along the axis of Vzz; Au5's d orbitals hold 9.53 electrons, and dxy + dx²−y² − (dxz + dyz)/2 − dz² is −0.02, with z along the axis of Vzz. These counts move charge from anions to cations, so they compare only between sites with like neighbours, and to about 0.03 electron. A positive imbalance makes Vzz more positive, but uneven p orbitals, which aren't counted, often outweigh it.", "The gradient at Au1, Au2, Au3, Au4 and Au5 is less sure than the known error says. Those of linear gold(I) were 11 to 38% too small, and those of square-planar gold(III) up to 1.9 mm/s off, most of all where the measured one is near zero.", "At Y1, Y2, Ga1, Ga2 and Ga3, a coarser mesh of k-points may change the gradient by up to a quarter, or by 0.04 × 10²¹ V/m² where it is small.", "Where the asymmetry is near 1, Vzz's sign and axis say little."]}, "run_times": {"this_property": ["r²SCAN single point with electric field gradients (20 atoms, 560 k-points): 2.1 min on 16 vCPUs (Intel Xeon).", "r²SCAN single point with electric field gradients on a coarser k-mesh as a check (20 atoms, 288 k-points): 2.3 min on 4 vCPUs (Intel Xeon).", "r²SCAN single point (20 atoms, 288 k-points): 44 s on 16 vCPUs (AMD EPYC).", "Together these used 54 vCPU-minutes."]}}